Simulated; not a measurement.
{"formula": "Ta2VMn3", "space_group": "P4/mmm", "property": "plasma frequency and Fermi velocity", "method": {"name": "r²SCAN", "program": "The DFT code and BoltzTraP2 26.3.1", "known_error": "In our tests on 28 metals, its plasma frequencies missed the measured ones by 13% in the median and were mostly too high, most of all in the magnets Fe and FeSn, at 1.7 and 2.6 times the measured."}, "notes": ["BoltzTraP2 interpolated the bands from 576 irreducible k-points. The sums over the Fermi surface are at 300 K, without spin–orbit coupling. The plasma frequency is Drude's, unscreened. All electrons are taken to have one mean free path λ, which isn't calculated. Correlations that make electrons heavier are left out."], "values": {"plasma_frequency_eV": 4.34, "rms_fermi_velocity_1e5_m_per_s": 6.45, "resistivity_times_mean_free_path_1e-16_ohm_m2": 17.2, "lowest_plasma_frequency_eV": 4.21, "highest_plasma_frequency_eV": 4.58, "resistivity_times_mean_free_path_along_best_axis_1e-16_ohm_m2": 15.0, "resistivity_times_mean_free_path_along_worst_axis_1e-16_ohm_m2": 18.5}, "structure": {"cell": {"a": 2.989, "c": 8.956}, "sites": [["Ta", "2g", 0, 0, 0.3285], ["V", "1a", 0, 0, 0], ["Mn", "1d", 0.5, 0.5, 0.5], ["Mn", "2h", 0.5, 0.5, 0.1562]], "relaxed_in": "r²SCAN", "starting_structure": "a calculated one from the Alexandria database"}, "ground_state": {"method": "r²SCAN", "program": "dft", "energy_above_hull_meV_per_atom": 68, "magnetic_order": "none"}, "notes_on_the_results": {"notes": ["The plasma frequency is 4.21 eV in the ab plane and 4.58 along c, with a root mean square of 4.34. On their own k-mesh, these sums have 0.23 states per eV and atom at the Fermi level.", "The resistivity times λ is 18.5 × 10⁻¹⁶ Ω m² in the ab plane and 15.0 along c, with a harmonic mean of 17.2."]}, "run_times": {"this_property": ["r²SCAN single point with band energies, 4 runs (6 atoms, 486 k-points): from 12 s (bands at 105 k-points) to 21 s (bands at 320 k-points) on 4 vCPUs (AMD EPYC), summing to 68 s.", "r²SCAN single point with band energies (6 atoms, 486 k-points, bands at 576 k-points): 10 s on 16 vCPUs (AMD EPYC).", "BoltzTraP2, band interpolation and Boltzmann transport, 3 runs (6 atoms, 7 bands): from 7 s (105 irreducible k-points) to 8 s (576 irreducible k-points) on 4 vCPUs (AMD EPYC), summing to 22 s.", "Together these used 8.7 vCPU-minutes."]}}